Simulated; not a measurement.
{"material": "I4/mmm WSi₂(101) on I4₁/amd Mo₂N(100)", "family": "joints between two conductors", "design": {"substrate": "Mo2N", "film": "WSi2", "fit": 1}, "method": "One abrupt interface between two stoichiometric slabs in vacuum, at 0 K, with the film strained to the substrate. Indices are on the axes of each space group's standard setting. Each crystal was relaxed beforehand in r²SCAN+rVV10 in VASP. The learned potential PET-MAD ranked its faces and endings, and with D3 chose the arrangement, and but for magnetic metals and some other magnets set the film's thinning and inner displacements and each slab's far face, which DFT holds as they are. r²SCAN+rVV10 in our DFT code (PAW, 480 eV, dipole correction) relaxed up to 6 Å on each side of the interface, and the same atoms of each slab alone, for up to three pairs of endings. The values are those of the pair with the highest work of separation less the cost of its two cuts, which is the potential's less what the bare slabs gain in DFT.", "check_against_measurements": {"summary": "The works were compared with published values for 30 pairs. The 6 pairs of solid elements, whose values rest on estimated surface energies, were 0.27 J/m² off (root mean square), but the 24 of a metal on a carbide, nitride or boride, mostly measured as liquid drops and then raised by 28% (the median by which the solid metals' calculated surface energies exceed their liquids' measured surface tensions), were 1.3 J/m² too high on average, and their differences hardly beat predicting none (1.15 against 1.26 J/m²). The work functions of 41 faces, nearly all of elements, were 0.31 eV off, and 0.11 eV too low on average. Works between other compounds, and the distance, are unchecked. About a fifth of the library was added after this comparison: most of its magnets, ordered alloys and semimetals, every crystal of over 24 atoms, and those with Pr, Nd or a noble gas.", "properties": {"work of separation": {"bar": "missed, with an error in a change of 1.18 J/m², against a bar of 0.45 and 1.44 for predicting no change", "least_change_taken_as_resolved": "1.45 J/m²"}, "contact potential": {"bar": "missed, with an error in a change of 0.41 eV, against a bar of 0.30 and 0.82 for predicting no change", "least_change_taken_as_resolved": "0.45 eV"}}}, "warnings": ["Nothing tests how far the two crystals would react in time, or whether this interface could be grown. Other faces, endings or oxygen contents can give very different values."], "substrate": {"formula": "Mo2N", "space_group": "I4_1/amd", "lattice_lengths_A": [4.255, 4.255, 7.913], "face": "(100)", "cells_in_the_ending": 1, "outer_planes_before_relaxing": "Mo₄N₂, Mo₄N₂ at 2.1 Å", "on_the_relaxed_bare_face": "each element's outermost atom lies at a depth of 0.0 Å for N and 0.2 Å for Mo", "bare_work_function_eV": 4.03}, "film": {"formula": "WSi2", "space_group": "I4/mmm", "lattice_lengths_A": [3.204, 3.204, 7.795], "face": "(101)", "cells_in_the_ending": 1, "outer_planes_before_relaxing": "Si, W at 1.0 Å, Si at 2.0 Å, Si at 3.0 Å", "on_the_relaxed_bare_face": "each element's outermost atom lies at a depth of 0.0 Å for Si and 1.0 Å for W", "note": "The lattice lengths are the unstrained crystal's, and the bare levels the strained film's.", "bare_work_function_eV": 5.15}, "fit": "5 cells of WSi₂(101) on 2 of Mo₂N(100), with [10-1] along [010], in 67.3 Å² and 132 atoms; the film is strained by +1.0% and −1.2% in the plane and +0.3% along its normal", "values": {"work_of_separation_J_per_m2": 3.14, "shortest_distance_across_A": 2.38, "contact_potential_eV": 1.12}, "standard_errors": {}, "definitions": {"work_of_separation_J_per_m2": "The energy to part the interface into two relaxed slabs, with the film still strained.", "shortest_distance_across_A": "The shortest distance between an atom of the substrate and one of the film.", "contact_potential_eV": "The film's work function less the substrate's, on the bare faces that join."}, "search": ["the learned potential PET-MAD, with D3's dispersion, relaxed 32 placings, and has a work of separation of 3.25 J/m² for this one", "Mo₂N ends, before relaxing and in one cell of its face, in Mo₄N₂, Mo₄N₂ at 2.1 Å", "WSi₂ ends, before relaxing and in one cell of its face, in Si, W at 1.0 Å, Si at 2.0 Å, Si at 3.0 Å"], "other_endings": [], "bonding": "shortest distance across 2.38 Å (Si–Mo, the film's atom first); contacts within 1.17 times their covalent radii and 0.7 Å of both atoms' shortest: Si–Mo 17.8 per nm² at 2.38–2.83 Å, W–Mo 7.4 per nm² at 3.02–3.21 Å", "structure": {"cell_A": [[-8.51, 0.0, 0.0], [-4.255, -7.913, 0.0], [0.0, 0.0, 38.4]], "symbols": "Mo Mo Mo Mo N N Mo Mo Mo Mo N N Mo Mo Mo Mo N N Mo Mo Mo Mo N N Mo Mo Mo Mo N N Mo Mo Mo Mo N N Mo Mo Mo Mo N N Mo Mo Mo Mo N N Mo Mo Mo Mo N N Mo Mo Mo Mo N N Mo Mo Mo Mo N N Mo Mo Mo Mo N N Si W Si Si W Si Si W Si Si W Si Si W Si Si W Si Si W Si Si W Si Si W Si Si W Si Si W Si Si W Si Si W Si Si W Si Si W Si Si W Si Si W Si Si W Si Si W Si Si W Si", "substrate_atoms": 72, "positions_from_the_learned_potential_A": [[-6.38, -1.94, 7.75], [-4.26, -0.05, 7.75], [-4.25, -4.12, 7.86], [-6.38, -5.78, 7.86], [-8.51, -2.15, 7.46], [-6.38, -7.76, 7.46], [-4.25, -6.16, 9.85], [-6.38, -3.73, 9.85], [-6.38, -0.08, 9.71], [-8.51, -1.91, 9.71], [-6.38, -5.87, 9.85], [-8.51, -4.03, 9.84], [-6.38, -2.11, 11.95], [-8.51, -7.78, 11.95], [-4.25, -4.06, 11.95], [-6.38, -5.84, 11.95], [-8.52, -1.96, 11.86], [-2.13, -0.02, 11.86], [-4.25, -6.15, 14.06], [-6.39, -3.83, 14.04], [-6.41, -0.03, 14.06], [-8.52, -1.86, 14.06], [-6.36, -5.94, 14.0], [-8.53, -3.95, 14.01], [-6.43, -2.19, 16.23], [-8.48, -7.73, 16.18], [-4.24, -3.96, 16.2], [-6.45, -5.84, 16.12], [-8.53, -2.0, 16.29], [-2.11, -0.03, 16.16], [-4.25, -6.15, 18.65], [-6.37, -4.02, 18.24], [-6.22, -0.06, 18.24], [-8.53, -1.9, 18.6], [-6.27, -6.06, 18.11], [-8.56, -3.93, 18.17], [-2.13, -1.94, 7.75], [-8.51, -0.05, 7.75], [-8.51, -4.12, 7.86], [-10.64, -5.78, 7.86], [-4.26, -2.15, 7.46], [-10.64, -7.76, 7.46], [-8.51, -6.16, 9.85], [-2.13, -3.73, 9.85], [-2.12, -0.08, 9.71], [-4.26, -1.91, 9.71], [-10.64, -5.87, 9.85], [-4.26, -4.03, 9.84], [-2.13, -2.11, 11.95], [-4.25, -7.78, 11.95], [-8.51, -4.06, 11.95], [-10.64, -5.84, 11.95], [-4.26, -1.96, 11.86], [-6.38, -0.02, 11.86], [-8.5, -6.06, 14.05], [-2.13, -3.78, 14.03], [-2.08, -0.13, 14.04], [-4.25, -2.01, 14.04], [-10.64, -5.86, 13.99], [-4.27, -4.08, 14.04], [-2.11, -2.13, 16.21], [-4.25, -7.83, 16.18], [-8.48, -4.11, 16.17], [-10.64, -5.95, 16.13], [-4.29, -1.88, 16.1], [-6.35, -0.13, 16.15], [-8.52, -6.04, 18.23], [-2.14, -3.83, 18.27], [-2.17, -0.17, 18.29], [-4.29, -2.01, 18.16], [-10.66, -5.92, 18.14], [-4.29, -4.11, 18.22], [-8.52, -0.2, 30.94], [-6.07, -0.2, 29.98], [-3.62, -6.53, 29.09], [-1.2, -0.2, 28.09], [-7.27, -0.2, 27.07], [-4.83, -6.53, 26.1], [-10.92, -6.53, 25.12], [-8.49, -0.2, 24.13], [-6.02, -0.22, 23.13], [-3.63, -6.55, 22.22], [-5.43, -1.77, 21.13], [-7.34, -0.16, 20.33], [-8.52, -6.54, 30.94], [-6.07, -6.53, 29.98], [-7.87, -4.95, 29.09], [-9.71, -6.53, 28.09], [-7.27, -6.53, 27.07], [-9.08, -4.95, 26.1], [-6.67, -4.95, 25.12], [-8.48, -6.54, 24.13], [-6.05, -6.53, 23.13], [-7.89, -4.96, 22.16], [-1.16, -0.2, 21.14], [-7.23, -6.56, 20.32], [-4.27, -4.95, 30.94], [-10.32, -4.95, 29.98], [-3.62, -3.37, 29.09], [-5.45, -4.95, 28.09], [-3.01, -4.95, 27.07], [-4.83, -3.37, 26.1], [-2.42, -3.37, 25.12], [-4.23, -4.95, 24.15], [-10.3, -4.95, 23.15], [-3.65, -3.33, 22.12], [-9.66, -6.57, 21.25], [-2.95, -5.0, 20.46], [-8.52, -3.37, 30.94], [-6.07, -3.37, 29.98], [-7.87, -1.79, 29.09], [-9.71, -3.37, 28.09], [-7.27, -3.37, 27.07], [-9.08, -1.79, 26.1], [-6.67, -1.79, 25.12], [-8.48, -3.37, 24.14], [-6.04, -3.36, 23.13], [-7.88, -1.76, 22.19], [-5.44, -4.98, 21.25], [-7.28, -3.32, 20.42], [-4.27, -1.79, 30.94], [-1.81, -1.79, 29.98], [-3.62, -0.2, 29.09], [-5.45, -1.78, 28.09], [-3.01, -1.78, 27.07], [-4.83, -0.2, 26.1], [-2.42, -0.21, 25.12], [-4.23, -1.78, 24.11], [-1.79, -1.79, 23.13], [-3.61, -0.24, 22.12], [-9.69, -3.34, 21.24], [-2.84, -1.84, 20.13]], "relaxed_positions_A": [[-6.38, -1.94, 7.75], [-4.26, -0.05, 7.75], [-4.25, -4.12, 7.86], [-6.38, -5.78, 7.86], [-8.51, -2.15, 7.46], [-6.38, -7.76, 7.46], [-4.25, -6.16, 9.85], [-6.38, -3.73, 9.85], [-6.38, -0.08, 9.71], [-8.51, -1.91, 9.71], [-6.38, -5.87, 9.85], [-8.51, -4.03, 9.84], [-6.38, -2.11, 11.95], [-8.51, -7.78, 11.95], [-4.25, -4.06, 11.95], [-6.38, -5.84, 11.95], [-8.52, -1.96, 11.86], [-2.13, -0.02, 11.86], [-4.25, -6.11, 14.04], [-6.41, -3.87, 14.06], [-6.39, -0.08, 14.04], [-8.51, -1.79, 14.06], [-6.37, -5.95, 14.03], [-8.51, -3.87, 14.03], [-6.43, -2.14, 16.19], [-8.5, -7.76, 16.16], [-4.26, -4.0, 16.2], [-6.49, -5.84, 16.17], [-8.51, -1.98, 16.23], [-2.13, -0.03, 16.17], [-4.26, -6.13, 18.71], [-6.35, -3.95, 18.27], [-6.21, -0.09, 18.28], [-8.59, -1.87, 18.66], [-6.29, -5.99, 18.15], [-8.54, -3.92, 18.22], [-2.13, -1.94, 7.75], [-8.51, -0.05, 7.75], [-8.51, -4.12, 7.86], [-10.64, -5.78, 7.86], [-4.26, -2.15, 7.46], [-10.64, -7.76, 7.46], [-8.51, -6.16, 9.85], [-2.13, -3.73, 9.85], [-2.12, -0.08, 9.71], [-4.26, -1.91, 9.71], [-10.64, -5.87, 9.85], [-4.26, -4.03, 9.84], [-2.13, -2.11, 11.95], [-4.25, -7.78, 11.95], [-8.51, -4.06, 11.95], [-10.64, -5.84, 11.95], [-4.26, -1.96, 11.86], [-6.38, -0.02, 11.86], [-8.51, -5.96, 14.05], [-2.12, -3.83, 14.06], [-2.11, -0.11, 14.05], [-4.27, -1.96, 14.04], [-10.65, -5.91, 14.01], [-4.25, -4.03, 14.04], [-2.08, -2.12, 16.22], [-4.25, -7.8, 16.16], [-8.5, -4.09, 16.23], [-10.55, -5.86, 16.17], [-4.27, -1.92, 16.13], [-6.38, -0.05, 16.19], [-8.53, -6.04, 18.25], [-2.15, -3.82, 18.31], [-2.18, -0.13, 18.3], [-4.28, -1.94, 18.19], [-10.69, -5.93, 18.14], [-4.27, -4.06, 18.23], [-8.53, -0.17, 31.03], [-6.07, -0.16, 30.07], [-3.62, -6.5, 29.18], [-1.2, -0.16, 28.18], [-7.27, -0.16, 27.16], [-4.83, -6.49, 26.19], [-10.93, -6.49, 25.2], [-8.5, -0.17, 24.21], [-6.05, -0.18, 23.2], [-3.64, -6.51, 22.28], [-5.44, -1.73, 21.14], [-7.35, -0.1, 20.37], [-8.53, -6.5, 31.03], [-6.07, -6.5, 30.07], [-7.88, -4.91, 29.18], [-9.71, -6.49, 28.18], [-7.27, -6.49, 27.16], [-9.09, -4.91, 26.19], [-6.68, -4.91, 25.19], [-8.49, -6.52, 24.21], [-6.06, -6.49, 23.21], [-7.91, -4.93, 22.22], [-1.17, -0.15, 21.15], [-7.26, -6.53, 20.36], [-4.27, -4.91, 31.03], [-10.33, -4.91, 30.07], [-3.62, -3.33, 29.18], [-5.46, -4.91, 28.18], [-3.02, -4.91, 27.16], [-4.83, -3.33, 26.19], [-2.42, -3.33, 25.19], [-4.25, -4.9, 24.22], [-10.32, -4.92, 23.22], [-3.66, -3.3, 22.16], [-9.68, -6.53, 21.33], [-2.95, -4.98, 20.5], [-8.53, -3.33, 31.03], [-6.07, -3.33, 30.07], [-7.88, -1.75, 29.18], [-9.71, -3.33, 28.18], [-7.27, -3.33, 27.16], [-9.09, -1.75, 26.19], [-6.67, -1.75, 25.2], [-8.5, -3.33, 24.21], [-6.06, -3.31, 23.2], [-7.89, -1.71, 22.24], [-5.46, -4.94, 21.3], [-7.28, -3.29, 20.48], [-4.27, -1.75, 31.03], [-1.82, -1.75, 30.07], [-3.62, -0.16, 29.18], [-5.46, -1.75, 28.18], [-3.02, -1.75, 27.16], [-4.83, -0.16, 26.19], [-2.42, -0.16, 25.2], [-4.24, -1.74, 24.19], [-1.8, -1.75, 23.19], [-3.63, -0.21, 22.17], [-9.69, -3.29, 21.3], [-2.85, -1.8, 20.17]], "largest_force_eV_per_A": 0.06}, "run_times": ["structure search with the learned potential PET-MAD and D3 (132 atoms): 171 s on 16 vCPUs (AMD EPYC).", "r²SCAN+rVV10 relaxation of a slab in our DFT code, 3 runs (60 to 132 atoms): 72 to 911 s each on 16 vCPUs (Intel Xeon).", "r²SCAN+rVV10 single point of a slab in our DFT code, 3 runs (60 to 132 atoms): 52 to 265 s each on 16 vCPUs (Intel Xeon)."]}